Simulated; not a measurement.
{"material": "amorphous Al₆₂Ti₃₈ oxide", "family": "amorphous high-κ oxides", "design": {"base": "Al", "second": "Ti", "second_percent": 38, "third": null, "third_percent": 0, "fourth": null, "fourth_percent": 0, "nitrogen": 0}, "nominal_atomic_percent": {"Al": 23.05, "O": 62.83, "Ti": 14.13}, "method": "One cell of this glass, which learned potentials quenched from the melt and DFT then relaxed. One cell's values scatter about the glass's. Springs kept the hot anions from pairing. So fast a quench leaves more disorder than a real glass has, and the composition may really crystallise or unmix. VASP then calculated the cells in r²SCAN+rVV10 at one k-point, without spin. A learned potential proposes how the ions follow a strain or a field, and directions in which it slides are pinned. That can leave one cell's modulus a fifth too high. The moduli are Voigt's averages, an upper bound. Neighbours are counted within 1.32 times the cation's usual distance to its three nearest anions, and their means are over the cations. The mean bond length averages each kind of bond's median. The formation energy is from the elements' crystals and molecules, with no correction. The electrons' responses are plain r²SCAN's. The spectrum is of independent electrons on a finer mesh, with the empty bands raised by HSE06's shift. Tauc's line is fitted where α is 30,000 to 200,000 per cm, and no gap is given where it ends well below the cells' lowest transitions. The index is at 633 nm, from ε∞ in a finite field, with that spectrum's dispersion.", "check_against_measurements": {"summary": "Against measurements on dense films and bulk glasses of oxides and oxynitrides, this method's mean error, and its root-mean-square error in a change, were: density 1% low and 5% (45 cases); Young's modulus 18% low and 21% (29 cases); index 1% high and 3% (34 cases); dielectric constant κ 3% low and 37% (76 cases); Tauc gap 13% low and 23% (31 cases, and 1 with no value). Over amorphous materials of all sorts, they were 1% high and 2% for 50 bond lengths, and 1% high and 13% for 53 coordination numbers. No formation energy or thermal conductivity was compared.", "properties": {"density": {"bar": "met", "least_change_taken_as_resolved": "12%"}, "Young's modulus": {"bar": "missed, with an error in a change of 21% (23% among films), against a bar of 11% and 64% for predicting no change", "least_change_taken_as_resolved": "26%"}, "refractive index": {"bar": "missed, with an error in a change of 4.1% among films, against a bar of 3.5% and 19% for predicting no change", "least_change_taken_as_resolved": "7%"}, "dielectric constant κ": {"bar": "missed, with an error in a change of 37% (45% among films), against a bar of 15% and 90% for predicting no change", "least_change_taken_as_resolved": "57%"}, "Tauc gap": {"bar": "missed, with an error in a change of 23%, against a bar of 9% and 39% for predicting no change", "least_change_taken_as_resolved": "26%"}, "mean bond length": {"bar": "missed, with an error in a change of 2.7% among films, against a bar of 2% and 22% for predicting no change", "least_change_taken_as_resolved": "4%"}, "mean coordination number": {"bar": "missed, with an error in a change of 13% (15% among films), against a bar of 10% and 69% for predicting no change", "least_change_taken_as_resolved": "17%"}}}, "atoms_in_the_cell": {"Al": 22, "O": 61, "Ti": 14}, "density_g_per_cm3": 3.678, "youngs_modulus_gpa": 180.667, "mean_coordination": 5.167, "mean_bond_length_angstrom": 1.876, "formation_energy_ev_per_atom": -3.267, "bulk_modulus_gpa": 148.449, "shear_modulus_gpa": 69.639, "failures": [], "structure_from_the_learned_potential": {"cubic_cell_side_angstrom": 10.05, "positions_angstrom": {"Al": [[8.759, 2.746, 9.025], [6.438, 3.648, 7.419], [5.415, 1.16, 5.389], [3.024, 6.808, 0.595], [8.458, 1.39, 6.06], [9.345, 3.608, 4.121], [7.588, 3.014, 1.554], [9.477, 4.846, 7.108], [9.67, 8.815, 5.01], [9.677, 0.789, 1.165], [7.273, 8.502, 6.838], [5.677, 6.248, 5.523], [4.548, 1.618, 2.681], [4.805, 3.922, 0.347], [8.414, 6.296, 4.466], [3.961, 1.865, 8.055], [1.002, 0.515, 8.603], [0.206, 4.93, 1.221], [5.999, 1.154, 0.068], [2.238, 2.305, 0.894], [3.278, 9.459, 9.656], [6.189, 3.794, 4.26]], "O": [[5.213, 2.289, 6.843], [8.662, 9.677, 6.298], [9.683, 1.157, 9.488], [5.493, 0.054, 3.692], [3.239, 0.343, 2.87], [1.663, 6.11, 1.581], [8.993, 3.831, 0.595], [9.778, 2.176, 5.077], [8.567, 1.546, 2.246], [9.836, 7.232, 3.854], [7.284, 9.122, 1.573], [0.071, 3.438, 8.043], [1.168, 1.311, 1.835], [2.866, 3.29, 7.75], [0.869, 9.861, 4.264], [9.288, 6.53, 0.859], [4.218, 5.406, 6.384], [5.284, 4.701, 8.664], [6.259, 4.241, 1.336], [7.877, 2.403, 7.381], [7.73, 3.663, 3.363], [4.969, 2.528, 4.17], [7.584, 6.509, 2.906], [3.907, 0.044, 8.056], [4.251, 7.759, 9.517], [8.355, 9.137, 3.75], [7.188, 1.45, 4.822], [3.58, 0.259, 5.483], [7.365, 7.154, 5.556], [0.242, 4.603, 2.992], [0.053, 5.985, 8.442], [5.655, 7.341, 7.296], [4.225, 5.529, 1.003], [8.116, 7.726, 8.248], [4.851, 2.359, 9.474], [9.117, 4.922, 5.359], [7.352, 2.256, 9.934], [1.178, 0.951, 6.949], [5.017, 7.706, 2.157], [6.595, 9.732, 9.167], [4.711, 7.74, 4.94], [5.491, 5.405, 3.799], [6.742, 6.785, 0.353], [5.98, 9.686, 6.354], [6.161, 1.645, 1.889], [3.075, 7.59, 7.077], [2.385, 2.779, 4.978], [9.99, 9.153, 1.622], [2.403, 7.95, 3.443], [1.506, 3.825, 0.297], [2.634, 5.34, 4.258], [2.393, 1.171, 9.551], [2.574, 6.001, 8.996], [7.886, 4.815, 8.1], [6.477, 4.508, 5.852], [4.696, 10.004, 0.646], [3.731, 2.826, 1.608], [1.46, 8.874, 8.742], [2.492, 8.558, 0.995], [0.418, 7.805, 6.27], [1.377, 5.127, 6.662]], "Ti": [[1.32, 7.351, 7.677], [2.789, 4.381, 5.79], [1.613, 1.203, 5.285], [4.248, 8.968, 6.57], [1.705, 9.479, 2.451], [4.412, 6.275, 8.1], [7.304, 0.446, 3.168], [5.93, 8.548, 0.23], [4.261, 8.662, 3.479], [1.642, 4.339, 8.556], [5.85, 5.94, 2.048], [8.239, 6.324, 9.253], [8.573, 7.897, 2.051], [1.454, 6.284, 3.383]]}}, "structure_relaxed_by_dft": {"cubic_cell_side_angstrom": 10.037, "positions_angstrom": {"Al": [[8.747, 2.735, 9.01], [6.441, 3.645, 7.411], [5.408, 1.164, 5.382], [3.019, 6.798, 0.592], [8.443, 1.381, 6.047], [9.343, 3.588, 4.108], [7.579, 3.023, 1.549], [9.467, 4.837, 7.097], [9.643, 8.784, 5.001], [9.657, 0.796, 1.168], [7.259, 8.488, 6.835], [5.675, 6.248, 5.523], [4.525, 1.633, 2.694], [4.783, 3.913, 0.354], [8.405, 6.267, 4.455], [3.968, 1.866, 8.032], [1.003, 0.506, 8.596], [0.221, 4.919, 1.218], [5.983, 1.16, 0.079], [2.224, 2.304, 0.91], [3.277, 9.453, 9.658], [6.184, 3.803, 4.261]], "O": [[5.225, 2.287, 6.838], [8.641, 9.66, 6.28], [9.669, 1.154, 9.477], [5.471, 0.062, 3.687], [3.22, 0.36, 2.88], [1.667, 6.095, 1.573], [8.98, 3.838, 0.589], [9.763, 2.149, 5.058], [8.542, 1.551, 2.241], [9.821, 7.21, 3.838], [7.268, 9.126, 1.563], [0.074, 3.425, 8.027], [1.144, 1.329, 1.864], [2.862, 3.266, 7.733], [0.875, 9.814, 4.267], [9.293, 6.526, 0.864], [4.214, 5.401, 6.371], [5.284, 4.69, 8.65], [6.242, 4.235, 1.334], [7.876, 2.402, 7.365], [7.722, 3.672, 3.36], [4.952, 2.548, 4.178], [7.581, 6.504, 2.894], [3.886, 0.053, 8.051], [4.247, 7.753, 9.496], [8.343, 9.119, 3.731], [7.172, 1.451, 4.813], [3.58, 0.291, 5.488], [7.372, 7.15, 5.543], [0.257, 4.583, 2.986], [0.067, 5.964, 8.439], [5.655, 7.314, 7.278], [4.228, 5.529, 0.997], [8.096, 7.723, 8.258], [4.824, 2.353, 9.47], [9.119, 4.902, 5.351], [7.334, 2.261, 9.918], [1.194, 0.946, 6.945], [5.013, 7.69, 2.14], [6.575, 9.738, 9.138], [4.7, 7.742, 4.931], [5.498, 5.416, 3.798], [6.756, 6.787, 0.37], [5.962, 9.672, 6.349], [6.141, 1.657, 1.897], [3.068, 7.583, 7.063], [2.361, 2.778, 4.948], [9.979, 9.15, 1.611], [2.401, 7.93, 3.438], [1.503, 3.816, 0.288], [2.659, 5.329, 4.235], [2.372, 1.141, 9.584], [2.577, 5.99, 8.986], [7.882, 4.816, 8.09], [6.478, 4.515, 5.85], [4.703, 9.982, 0.657], [3.716, 2.838, 1.618], [1.453, 8.849, 8.735], [2.498, 8.546, 1.009], [0.384, 7.777, 6.269], [1.393, 5.116, 6.649]], "Ti": [[1.318, 7.336, 7.665], [2.796, 4.362, 5.761], [1.598, 1.198, 5.268], [4.23, 8.97, 6.558], [1.69, 9.475, 2.455], [4.397, 6.252, 8.086], [7.277, 0.446, 3.154], [5.933, 8.537, 0.214], [4.25, 8.642, 3.457], [1.639, 4.322, 8.532], [5.856, 5.935, 2.038], [8.25, 6.308, 9.248], [8.56, 7.889, 2.04], [1.461, 6.271, 3.376]]}}, "run_times": ["melt and quench on the learned potential PET-MAD-S 1.6, 6 runs (97 to 102 atoms): 4,388 to 8,433 s each on 4 vCPUs (AMD EPYC).", "r²SCAN+rVV10 relaxation in VASP, 6 runs (97 to 102 atoms): 539 to 3,063 s each on 16 vCPUs (AMD EPYC, Intel Xeon).", "r²SCAN response to a field in VASP, 4 runs (97 to 102 atoms): 695 to 1,581 s each on 16 vCPUs (AMD EPYC, Intel Xeon).", "r²SCAN+rVV10 force constants in VASP, 4 runs (97 to 102 atoms): 549 to 1,720 s each on 16 vCPUs (AMD EPYC, Intel Xeon).", "r²SCAN+rVV10 elastic constants in VASP, 6 runs (97 to 102 atoms): 655 to 1,720 s each on 16 vCPUs (AMD EPYC, Intel Xeon).", "HSE06 levels in VASP, 4 runs (97 to 102 atoms): 149 to 218 s each on 16 vCPUs (AMD EPYC, Intel Xeon).", "r²SCAN optical spectrum in VASP, 4 runs (97 to 102 atoms): 309 to 739 s each on 16 vCPUs (AMD EPYC, Intel Xeon)."]}